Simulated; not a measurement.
{"formula": "GeNb(PO4)3", "space_group": "R3c", "property": "band gap under pressure", "method": {"name": "r²SCAN, from cells of slightly less and more volume with the shape and atoms relaxed, at 0 K", "program": "dft", "known_error": "In our tests of r²SCAN on nine mostly stiff crystals without moments, the gap's dE/d ln V was on average 1.0 eV from the measured one and its dE/dP 7 meV per GPa, though a soft crystal's error per GPa can be many times that."}, "notes": ["The remaining notes are on the crystal's structure and ground state.", "In a wide-gap oxide of Ti, V, Nb, Ta, Mo or W, the gap in r²SCAN is typically 0 to 15% below the measured edge of absorption, by our tests."], "caution": "Some of these results are doubtful; see the notes after them.", "structure": {"cell": {"a": 8.474, "c": 21.699}, "sites": [["Ge", "6a", 0, 0, -0.0007], ["Nb", "6a", 0, 0, 0.2169], ["P", "18b", 0.0231, 0.2924, 0.104], ["O", "18b", 0.0166, 0.2045, 0.7625], ["O", "18b", 0.0523, 0.2049, 0.0472], ["O", "18b", 0.1606, 0.4732, 0.828], ["O", "18b", 0.193, 0.4747, 0.1131]], "relaxed_in": "r²SCAN", "starting_structure": "a calculated one from the Materials Project"}, "values": {"gap_slope_with_pressure_meV_per_GPa": 2.6, "gap_slope_with_log_volume_eV": -0.23, "least_direct_gap_slope_with_log_volume_eV": -0.04, "hydrostatic_bulk_modulus_GPa": 88.9}, "ground_state": {"method": "r²SCAN", "program": "dft", "energy_above_hull_meV_per_atom": 1, "band_gap_eV": 3.65, "magnetic_order": "none"}, "notes_on_the_results": {"notes": ["With 2% less and more volume (steps of 0.02 in ln V), and the shape and atoms relaxed, the pressure changes by +1.45 and −2.11 GPa, which is a bulk modulus of 88.9 GPa. Each 1% of volume changes a by −0.03% and c by 1.06%.", "The r²SCAN gap changes by +1 meV when squeezed and by −8 meV when stretched, so dE/d ln V is −0.23 eV and dE/dP is 2.6 meV per GPa. The two sides differ, so that slope is rough.", "The least direct gap changes by 0 meV when squeezed and by −2 meV when stretched, so its dE/d ln V is −0.04 eV and its dE/dP is 0.4 meV per GPa. The two sides differ, so that slope is rough.", "Its elastic constants didn't settle whether the structure is mechanically stable, and these results are for it with its symmetry kept.", "A slope of under 1 eV in the volume is within the method's error, so even its sign is unsure."]}, "run_times": {"this_property": ["r²SCAN relaxation in a fixed cell, 7 runs (34 atoms, 108 k-points): from 20 s (2 steps) to 43 s (7 steps) on 16 vCPUs (AMD EPYC), summing to 3.7 min.", "r²SCAN single point with band energies, 3 runs (34 atoms, bands at 24 k-points): from 11 s to 14 s (both of those: 3×3×3 k-mesh) on 16 vCPUs, summing to 36 s.", "Together these used 68 vCPU-minutes."]}}